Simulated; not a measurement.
{"formula": "Y2RuIrGa", "space_group": "Imm2", "property": "surface energy and work function", "of": {"face": "(0 1 1)", "terminations": ["Ir, with Y at 0.13 Å beneath it as cut", "Ga, with Ru at 1.25 Å beneath it as cut"]}, "method": {"name": "r²SCAN on a slab", "program": "dft", "known_error": "In our r²SCAN tests, work functions were 0.2 eV too low on average and up to 0.7 (37 faces of 16 crystals), and five elements' mean surface energies within 21% of measurement; compounds' are untested."}, "notes": ["The surface stress is rough: in our test on one face of a metal, it went from 0.8 to 1.9 N/m with the mesh and the thickness.", "The cut breaks 19.2 Y–Ga (3.22 to 3.42 Å), 9.6 Ir–Ga (2.59 Å), 9.6 Y–Y (3.64 Å), 4.8 Ru–Ir (3.14 Å), 4.8 Y–Ir (2.96 Å) and 4.8 Y–Ru (2.95 Å) bonds per nm², for the two new faces together.", "The slab's two sides differ, so its energy and stress are their means, and any pair of numbers is in the order of the terminations.", "The slab is bare and stoichiometric. A learned potential (PET-OMat) chose its cut and starting positions, from which r²SCAN relaxed it, with its middle held. A reconstruction may have been missed, and no other thickness was tried.", "The values leave out spin–orbit coupling."], "values": {"mean_surface_energy_J_per_m2": 1.46, "work_function_eV": [3.47, 4.19], "mean_tensile_surface_stress_averaged_over_directions_N_per_m": 0.8, "outer_atoms_move_out_from_slab_middle_A": [{"Ir": -0.25}, {"Ga": -0.16}]}, "structure": {"cell": {"a": 4.057, "b": 8.454, "c": 5.833}, "sites": [["Y", "4d", 0, 0.2964, 0], ["Ru", "2a", 0, 0, 0.2679], ["Ir", "2a", 0, 0, 0.7301], ["Ga", "2b", 0, 0.5, 0.5065]], "relaxed_in": "r²SCAN", "starting_structure": "a calculated one from the Open Quantum Materials Database", "slab": {"atoms": 15, "thickness_A": 14.4, "surface_cell": {"a": 4.06, "b": 5.52, "gamma": 68.4}}}, "ground_state": {"method": "r²SCAN", "program": "dft", "energy_above_hull_meV_per_atom": 0, "magnetic_order": "none"}, "notes_on_the_results": {"notes": ["Another cut of this face gives 1.51 J/m², as the mean of its two sides."]}, "run_times": {"this_property": ["The learned potential PET-OMat, first guess at the structure, which DFT may not use (5 atoms): 9 s on 4 vCPUs (AMD EPYC).", "The learned potential PET-OMat, screening and relaxations of candidate slabs, 3 runs (at most 112 atoms): from 27 s (1 face) to 2.2 min (12 faces) on 16 vCPUs, summing to 3.2 min.", "r²SCAN relaxation in a fixed cell, 5 runs (cell with vacuum, 6 steps): from 30 s (20 atoms, 63 k-points) to 1.7 min (40 atoms, 28 k-points) on 16 vCPUs (AMD EPYC), summing to 5.0 min.", "r²SCAN single point, 8 runs: from 13 s (5 atoms, 14×14×14 k-mesh) to 72 s (30 atoms, 84 k-points, cell with vacuum) on 16 vCPUs, summing to 5.7 min.", "r²SCAN single point, 2 runs (5 atoms): 52 s (1,800 k-points) and 95 s (2,240 k-points) on 4 vCPUs (AMD EPYC).", "Together these used 3.9 vCPU-hours.", "These runs were for 5 cuts of its faces together."]}}